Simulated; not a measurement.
{"formula": "DyVO4", "space_group": "I4_1/amd", "property": "a first look at the mean thermal expansion and, from orthorhombic up, each axis's", "method": {"name": "quasi-harmonic phonons in a learned potential, starting from the crystal as relaxed in r²SCAN", "program": "the learned potential PET-OMat", "settings": {"potential": "PET-OMat"}, "run_in": "PET-OMat", "in_general": "The potential, not DFT, relaxes the crystal, whose phonons are calculated with it pulled and pushed. Grüneisen's relation gives the expansion, at the volume of 0 K. A potential's phonons can change erratically with strain. Which axis expands most is often wrong. The potential gives the forces and stresses. Our own scripts relax the crystal and take its compliance and force constants by finite differences, phonopy interpolates those, and the scripts sum over the modes.", "caveats": ["Our PAW files hold the 4f electrons of Dy in the core, as those of a trivalent ion, so its 4f moments and levels are left out unless a method treats that shell by name."]}, "values": {"mean_linear_thermal_expansion_at_300_K_by_a_learned_potential_in_10⁻⁶/K": null, "mean_linear_thermal_expansion_from_300_to_1000_K_by_a_learned_potential_in_10⁻⁶/K": null, "mean_Grüneisen_parameter_at_300_K_by_a_learned_potential": null, "thermal_pressure_coefficient_at_300_K_by_a_learned_potential_in_MPa/K": null, "Reuss_bulk_modulus_at_300_K_by_a_learned_potential_in_GPa": null, "heat_capacity_at_constant_pressure_at_300_K_by_a_learned_potential_in_J/(K·mol_of_atoms)": null, "thermal_expansion_along_a_at_300_K_by_a_learned_potential_in_10⁻⁶/K": null, "thermal_expansion_along_b_at_300_K_by_a_learned_potential_in_10⁻⁶/K": null, "thermal_expansion_along_c_at_300_K_by_a_learned_potential_in_10⁻⁶/K": null}, "structure": {"origin_choice": 2, "cell": {"a": 7.121, "c": 6.269}, "sites": [["Dy", "4a", 0, 0.75, 0.125], ["V", "4b", 0, 0.25, 0.375], ["O", "16h", 0, 0.066, 0.2007]], "relaxed_in": "r²SCAN", "starting_structure": "a measured one from the Crystallography Open Database"}, "notes_on_the_results": {"notes": ["Thermal expansion, quasi-harmonic to first order, in the learned potential PET-OMat, which learned PBE. The potential itself relaxed the crystal, to 13.75 Å³ per atom, and every value here is for that structure, which DFT didn't relax. The expansion isn't settled, since some modes change so steeply with strain that the approximation fails by 300 K, as it does near a soft mode or in a very anharmonic crystal. Taken at face value it gives a mean linear coefficient of 3.1 × 10⁻⁶/K. The numbers that follow may be far off, and aren't counted as results. The phonons are on a dense mesh, with the crystal pulled and pushed a little. The axes are those of its cell in I4_1/amd, with a = 7.21 and c = 6.36 Å. The values along them are very unsure: the length of our pulls alone can part two equivalent directions by 10 × 10⁻⁶/K, as it did when hcp Zr was treated as orthorhombic. It leaves out electrons, spins, defects, melting and other changes of phase, and any anharmonicity beyond the modes' shift with strain. PET-OMat learned the oxides and fluorides of V with a Hubbard U.", "At 300 K the mean linear coefficient is 3.1 × 10⁻⁶/K: −0.7 across c and 10.7 along c. The mean coefficient is 0.8 at 100 K, 2.3 at 200 K, 3.6 at 400 K, 3.9 at 500 K, 4.3 at 700 K, 4.5 at 1000 K and 4.6 at 1300 K, and averages 4.1 from 300 to 1000 K. The modes and the stiffness are kept as at 0 K, so a real crystal's coefficient usually rises further when hot.", "At 300 K the coefficient is the mean Grüneisen parameter, 0.51, times the heat capacity, 2.28 J/(K cm³), over three times the bulk modulus, 124.4 GPa by Reuss's bound, all at the volume that zero-point motion gives at 0 K. The first two multiply to the thermal pressure coefficient, by which the pressure rises at fixed volume: 1.17 MPa/K.", "The lowest third of the modes, at 130 cm⁻¹ on average and with 46% of their kinetic energy on Dy, have a Grüneisen parameter of 0.03, and add 0.1 × 10⁻⁶/K to the mean coefficient. For the middle third (273 cm⁻¹, 81% on O) those are 0.89 and 2.1, and for the highest (689 cm⁻¹, 80% on O) 0.83 and 1.0.", "Modes with a negative Grüneisen parameter, which stiffen as the crystal swells, take 2.6 × 10⁻⁶/K from the mean coefficient, which is 45% of what the rest adds. They lie at 86 cm⁻¹ on average, with 45% of their kinetic energy on O.", "If the cell were held, the thermal pressure would grow by 0.70 across c and 2.96 along c, in MPa/K. The compliances that turn that into strain, at the volume of 0 K, are S₁₁ + S₁₂ = 4.47, S₁₃ = −1.28 and S₃₃ = 4.22 per TPa.", "Zero-point motion changes the static crystal's volume by +0.50%, and warming to 300 K by a further +0.13%. That takes the bulk modulus from the static crystal's 126.9 GPa to 124.2. The heat capacity at 300 K is 19.0 J/(K·mol of atoms) at constant volume, and 19.0 at constant pressure."]}, "run_times": {"this_calculation": ["The learned potential PET-OMat, relaxation (12 atoms): 12 s on 4 vCPUs (AMD EPYC).", "The learned potential PET-OMat, relaxation, and quasi-harmonic phonons in supercells (12-atom unit cell): 87 s on 4 vCPUs (AMD EPYC).", "Together these used 6.6 vCPU-minutes."]}}